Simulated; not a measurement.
{"material": "Rh(001) on Si₃N₄(10−10) (α-silicon nitride structure)", "family": "metal films on covalent crystals", "design": {"metal": "Rh(001)", "substrate": "alpha-Si3N4(10-10)"}, "interface": "Rh(001) on Si₃N₄(10−10) (α-silicon nitride structure)", "metal_structure": "fcc", "model": "A clean film on a clean face, at 0 K. It is strained to a common cell with at least six of its atoms to a layer, and never to a smaller one or a multiple of that, even where the two lattices match, so it usually meets the face at many different sites. The work of adhesion is the work to part them, or twice the metal's surface energy if that is less. The contact angle follows from it by the Young–Dupré equation.", "method": "r²SCAN+rVV10 with PAW, in the DFT code. The learned potential PET-MAD searched for the face's reconstruction and the film's placing, and DFT relaxed the lowest that it found, with the ceramic's lower half held and the film's outer layers rigid. There is no dipole correction. The search had left different reconstructions on the slab's top and its underside, and the film was laid on each. The first is the top's, and the second is the underside's, copied to the top. The work is counted from the more stable interface, which is the first, to the lower of the two bare slabs and of the two free films. The structures, the distances and the work before the sides relax are that interface's. The ceramic's surface energy is that of a slab with the lower of those two reconstructions on both sides, by r²SCAN+rVV10, with its own PAW datasets and a smooth cutoff centred on 510 eV. Each material's crystal, the ceramic's surface energy and the metal's were calculated once beforehand, and aren't among this design's timed runs. The crystals are from the DFT code, and a surface energy whose method isn't given above is from the DFT code.", "check_against_measurements": {"summary": "This method failed its check. The work of adhesion was compared with published wetting, mostly read at second hand. Nearly all is of liquid drops, whose works were divided by 0.78, the median ratio of the liquids' measured tensions to the calculated surface energies. On 27 pairs, changes were 0.65 J/m² off, where 0.45 was allowed and predicting none gives 0.61, and the values were 0.7 J/m² too high on average, perhaps because the measured faces were oxidised. Changes of metal on one crystal were 0.44 off, against 0.70, and changes of crystal 0.92, against 0.36. The angle was not scored, and the height and the barrier are unchecked. Only six of the listed crystals were compared, and no film of Sb, Bi or a compound.", "properties": {}}, "caution": "Some of these results are doubtful; see the notes after them.", "work_of_adhesion_J_per_m2": 2.82, "work_to_part_J_per_m2": 2.82, "work_to_part_before_sides_relax_J_per_m2": 5.5, "work_to_part_by_PET_MAD_J_per_m2": null, "given_back_as_sides_relax_J_per_m2": null, "contact_angle_degrees": 95, "metal_surface_energy_J_per_m2": 3.08, "ceramic_surface_energy_mean_of_both_faces_J_per_m2": 2.9, "first_layer_above_highest_ceramic_atom_angstrom": 1.37, "first_layer_to_nearest_ceramic_atom": {"Rh–Si": {"least_angstrom": 2.34, "mean_angstrom": 2.5, "film_atoms": 6, "film_atoms_near_the_least": 5, "near_means_within_angstrom": 0.35}, "Rh–N": {"least_angstrom": 2.0, "mean_angstrom": 2.46, "film_atoms": 6, "film_atoms_near_the_least": 4, "near_means_within_angstrom": 0.35}}, "in_the_top_angstrom_of_a_cell_of_the_bare_face": "5 N and 3 Si, for the reconstruction under the film", "area_angstrom2": 43.5, "film_principal_strains": [0.048, -0.0366], "angle_as_laid_between_film_shortest_in_plane_bond_and_face_shortest_repeat_degrees": 0.0, "k_mesh": [5, 3, 1], "electron_barrier_with_HSE06_edges_eV": 4.26, "ceramic_HSE06_gap_on_its_mesh_eV": 6.14, "barrier_range_over_the_middle_atoms_eV": 0.54, "barrier_definition": "The bulk's HSE06 conduction edge, lined up on the electrostatic potential at the slab's middle atoms, less the slab's r²SCAN+rVV10 Fermi level. The range is the span of those atoms' line-ups. That span is between single sites of a thin, relaxed slab, and isn't the mean's error. In 173 test designs the innermost atoms alone moved the mean by at most about 0.25 eV.", "crystals": ["Si₃N₄ is indexed in P31c, with a = 7.742 Å, c = 5.614 Å, as DFT relaxed it. It started from the Materials Project's entry mp-2245, which PET-MAD relaxed first."], "structure_relaxed_by_PET_MAD": {"cell_angstrom": [[0.0, 5.614, 0.0], [-7.742, 0.0, 0.0], [0.0, 0.0, 30.468]], "elements": ["Si", "Si", "N", "N", "N", "N", "N", "Si", "Si", "Si", "Si", "N", "N", "N", "N", "N", "N", "Si", "Si", "Si", "Si", "N", "N", "N", "N", "N", "Si", "Si", "Si", "Si", "N", "N", "N", "N", "N", "Si", "Si", "Si", "Si", "N", "N", "N", "N", "N", "N", "Si", "Si", "Si", "Si", "N", "N", "N", "N", "N", "Si", "Si", "Rh", "Rh", "Rh", "Rh", "Rh", "Rh", "Rh", "Rh", "Rh", "Rh", "Rh", "Rh", "Rh", "Rh", "Rh", "Rh", "Rh", "Rh", "Rh", "Rh", "Rh", "Rh", "Rh", "Rh"], "positions_angstrom": [[-2.397, 2.64, 6.534], [-4.316, 4.49, 6.71], [-6.486, 2.674, 5.5], [-5.366, 0.078, 5.989], [-3.924, 2.968, 5.928], [-1.309, 1.409, 6.053], [-1.311, 3.94, 6.152], [-0.106, 2.694, 6.346], [-1.415, 5.501, 6.854], [-6.213, 0.022, 7.577], [-5.227, 1.82, 6.013], [-3.04, 5.444, 7.486], [-5.354, 4.26, 8.086], [-0.1, 5.583, 8.052], [-7.652, 2.735, 8.14], [-5.274, 1.491, 8.033], [-2.644, 2.432, 8.268], [-3.626, 1.061, 8.594], [-6.079, 2.876, 8.725], [-1.23, 2.677, 9.21], [-0.337, 5.523, 9.775], [-1.194, 1.302, 10.279], [-1.208, 4.09, 10.213], [-3.872, 0.802, 10.279], [-6.017, 2.644, 10.432], [-6.566, 5.425, 10.652], [-5.442, 1.1, 10.974], [-2.522, 1.1, 11.358], [-6.393, 3.907, 11.523], [-1.592, 3.886, 11.897], [-2.735, 2.617, 12.202], [-2.233, 5.411, 12.458], [-7.753, 3.571, 12.54], [-5.062, 1.306, 12.661], [-5.11, 4.118, 12.683], [-4.204, 2.737, 13.139], [-5.163, 5.535, 13.67], [-2.271, 5.557, 14.182], [-7.549, 3.911, 14.22], [-6.728, 5.444, 14.367], [-1.453, 4.141, 14.735], [-3.873, 5.568, 14.837], [-3.943, 2.773, 14.87], [-1.447, 1.361, 14.684], [-6.759, 2.644, 15.127], [-7.55, 1.1, 15.174], [-2.272, 2.756, 15.363], [-5.273, 2.759, 16.041], [-4.13, 5.57, 16.562], [-5.147, 1.293, 17.003], [-5.279, 4.282, 16.96], [-0.027, 0.431, 16.733], [-2.065, 2.53, 17.027], [-2.717, 5.432, 17.546], [-1.433, 1.016, 17.527], [-6.485, 5.492, 17.725], [-7.939, 6.808, 19.508], [-5.342, 6.994, 19.151], [-10.564, 6.641, 19.428], [-7.781, 9.662, 19.305], [-5.116, 9.662, 19.196], [-10.221, 9.283, 18.678], [-9.223, 8.212, 21.193], [-6.569, 8.254, 21.188], [-4.015, 8.187, 21.19], [-9.194, 5.301, 21.199], [-6.567, 5.371, 21.208], [-4.03, 5.311, 21.254], [-7.891, 6.779, 23.074], [-5.31, 6.779, 23.074], [-10.472, 6.779, 23.074], [-7.891, 9.586, 23.074], [-5.31, 9.586, 23.074], [-10.472, 9.586, 23.074], [-9.182, 8.183, 24.968], [-6.601, 8.183, 24.968], [-4.02, 8.183, 24.968], [-9.182, 5.376, 24.968], [-6.601, 5.376, 24.968], [-4.02, 5.376, 24.968]]}, "structure_relaxed_by_DFT": {"cell_angstrom": [[0.0, 5.614, 0.0], [-7.742, 0.0, 0.0], [0.0, 0.0, 30.468]], "elements": ["Si", "Si", "N", "N", "N", "N", "N", "Si", "Si", "Si", "Si", "N", "N", "N", "N", "N", "N", "Si", "Si", "Si", "Si", "N", "N", "N", "N", "N", "Si", "Si", "Si", "Si", "N", "N", "N", "N", "N", "Si", "Si", "Si", "Si", "N", "N", "N", "N", "N", "N", "Si", "Si", "Si", "Si", "N", "N", "N", "N", "N", "Si", "Si", "Rh", "Rh", "Rh", "Rh", "Rh", "Rh", "Rh", "Rh", "Rh", "Rh", "Rh", "Rh", "Rh", "Rh", "Rh", "Rh", "Rh", "Rh", "Rh", "Rh", "Rh", "Rh", "Rh", "Rh"], "positions_angstrom": [[-2.397, 2.64, 6.534], [-4.316, 4.49, 6.71], [-6.486, 2.674, 5.5], [-5.366, 0.078, 5.989], [-3.924, 2.968, 5.928], [-1.309, 1.409, 6.053], [-1.311, 3.94, 6.152], [-0.106, 2.694, 6.346], [-1.415, 5.501, 6.854], [-6.213, 0.022, 7.577], [-5.227, 1.82, 6.013], [-3.04, 5.444, 7.486], [-5.354, 4.26, 8.086], [-0.1, 5.583, 8.052], [-7.652, 2.735, 8.14], [-5.274, 1.491, 8.033], [-2.644, 2.432, 8.268], [-3.626, 1.061, 8.594], [-6.079, 2.876, 8.725], [-1.23, 2.677, 9.21], [-0.337, 5.523, 9.775], [-1.194, 1.302, 10.279], [-1.208, 4.09, 10.213], [-3.872, 0.802, 10.279], [-6.017, 2.644, 10.432], [-6.566, 5.425, 10.652], [-5.442, 1.1, 10.974], [-2.522, 1.1, 11.358], [-6.393, 3.907, 11.523], [-1.59, 3.89, 11.898], [-2.727, 2.618, 12.197], [-2.239, 5.412, 12.463], [-7.751, 3.581, 12.541], [-5.058, 1.312, 12.656], [-5.106, 4.125, 12.672], [-4.196, 2.746, 13.125], [-5.156, 5.54, 13.662], [-2.268, 5.559, 14.191], [-7.539, 3.915, 14.22], [-6.716, 5.445, 14.367], [-1.441, 4.146, 14.738], [-3.878, 5.581, 14.836], [-3.924, 2.803, 14.849], [-1.427, 1.358, 14.687], [-6.748, 2.65, 15.13], [-7.526, 1.099, 15.188], [-2.255, 2.755, 15.341], [-5.247, 2.794, 16.026], [-4.2, 5.632, 16.559], [-5.025, 1.429, 17.018], [-5.324, 4.311, 16.955], [-0.017, 0.398, 16.733], [-2.027, 2.52, 17.014], [-2.762, 5.428, 17.54], [-1.436, 0.985, 17.522], [-6.7, 5.182, 17.816], [-7.982, 6.671, 19.527], [-5.412, 6.818, 19.073], [-10.612, 6.558, 19.401], [-7.886, 9.482, 19.356], [-5.161, 9.46, 19.18], [-10.304, 9.263, 18.578], [-9.285, 8.079, 21.185], [-6.619, 8.134, 21.174], [-4.085, 8.036, 21.18], [-9.255, 5.192, 21.193], [-6.6, 5.242, 21.175], [-4.076, 5.187, 21.229], [-7.943, 6.645, 23.058], [-5.362, 6.645, 23.058], [-10.524, 6.645, 23.058], [-7.943, 9.452, 23.058], [-5.362, 9.452, 23.058], [-10.524, 9.452, 23.058], [-9.233, 8.049, 24.952], [-6.653, 8.049, 24.952], [-4.072, 8.049, 24.952], [-9.233, 5.241, 24.952], [-6.653, 5.241, 24.952], [-4.072, 5.241, 24.952]]}, "notes_on_the_results": {"warnings": ["The ceramic's top, from which the height is taken, is at its highest Si, and 0.25 Å above the bare face's. Of the atoms in its outer 1 Å, 2 of 3 Si have risen by 0.20 to 1.12 Å, 1 of 5 N has risen by 0.22 Å and 1 of 5 N has sunk by 0.11 Å. The rest have kept their heights within 0.1 Å.", "The film lies on a reconstruction that, when bare, is 0.28 J/m² above the other. The work to part assumes that the face has time to rebuild as it's bared, and would be 3.10 J/m² if it hadn't. A film that is laid cold may stay on the lower reconstruction, where it takes 2.20 J/m² to part.", "The face's reconstructions come from short searches, so the film or the bare face may prefer yet another."], "why_null": "work_to_part_by_PET_MAD_J_per_m2 and given_back_as_sides_relax_J_per_m2 weren't calculated for the slabs that give the work to part."}, "run_times": ["search of a film's placings with PET-MAD (80 atoms): 91 s on 16 vCPUs (AMD EPYC).", "r²SCAN+rVV10 relaxation of a slab, 5 runs (24 to 80 atoms): 31 to 670 s each on 16 vCPUs (AMD EPYC, Intel Xeon).", "r²SCAN+rVV10 single point of a bare slab, 2 runs (56 atoms): 26 to 29 s each on 16 vCPUs (Intel Xeon).", "r²SCAN+rVV10 single point of a bare film in the DFT code, 2 runs (24 atoms): 15 to 22 s each on 16 vCPUs (AMD EPYC, Intel Xeon).", "r²SCAN+rVV10 single point of a joined cell, 2 runs (80 atoms): 47 to 50 s each on 16 vCPUs (Intel Xeon).", "r²SCAN+rVV10 single point of a crystal (28 atoms): 23 s on 16 vCPUs (Intel Xeon).", "HSE06 single point of a crystal (28 atoms): 81 s on 16 vCPUs (Intel Xeon).", "search of a film's placings with PET-MAD (80 atoms): 144 s on 16 vCPUs (AMD EPYC).", "r²SCAN+rVV10 relaxation of a joined cell (80 atoms): 306 s on 16 vCPUs (Intel Xeon).", "r²SCAN+rVV10 relaxation of a bare slab, 2 runs (56 atoms): 92 to 398 s each on 16 vCPUs (Intel Xeon).", "r²SCAN+rVV10 relaxation of a bare film in the DFT code, 2 runs (24 atoms): 40 to 74 s each on 16 vCPUs (AMD EPYC)."]}